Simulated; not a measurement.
{"formula": "Rb2KMnH6", "space_group": "Fm-3m", "property": "effective masses", "method": {"name": "r²SCAN without spin–orbit coupling or phonons, as the bare bands' conductivity masses, averaged over each edge's carriers at 300 K", "program": "The DFT code and BoltzTraP2 26.3.1", "known_error": "We have no test on magnets or on bands as narrow as its holes', whose masses depend strongly on the functional, and whose real carriers often hop as small polarons."}, "notes": ["The distance to the next band is the least at one k-point, among the states within 0.1 eV of the edge.", "The masses are averaged over magnetic domains.", "A density-of-states mass is that of one band with both spins which would hold as many carriers.", "The moments are held in their order, which a real crystal may have lost at 300 K. Another order, even of nearly the same energy, can halve or double a heavy mass.", "The remaining notes are on the crystal's structure and ground state.", "r²SCAN can choose the wrong magnetic order, or give one to a crystal that really has none."], "caution": "Some of these results are doubtful; see the notes after them.", "structure": {"cell": {"a": 8.546}, "sites": [["Rb", "8c", 0.25, 0.25, 0.25], ["K", "4a", 0, 0, 0], ["Mn", "4b", 0.5, 0.5, 0.5], ["H", "24e", 0.3041, 0, 0]], "relaxed_in": "r²SCAN", "starting_structure": "a calculated one from the Alexandria database"}, "values": {"electron_mass_mₑ": 1.0, "electron_density_of_states_mass_mₑ": 0.96, "effective_density_of_conduction_states_at_300_K_per_cm3": 2.3e+19, "conduction_bottom_at": "X", "distance_to_the_next_conduction_band_of_its_spin_eV": 0.51, "distance_to_the_conduction_bottom_of_the_other_spin_eV": 0.16, "hole_mass_mₑ": 17, "hole_density_of_states_mass_mₑ": 16, "effective_density_of_valence_states_at_300_K_per_cm3": 1.5e+21, "valence_top_at": "W", "distance_to_the_next_valence_band_of_its_spin_eV": "over 3", "distance_to_the_valence_top_of_the_other_spin_eV": 1.4}, "ground_state": {"method": "r²SCAN", "program": "dft", "energy_above_hull_meV_per_atom": 10, "magnetic_order": "ferromagnetic", "kind_of_order_is_decided_in_this_method": false}, "notes_on_the_results": {"notes": ["The valence band comes within 0.02 eV of its top at X too.", "Holes, whose edge lies at W: 16.7 mₑ in all directions. Their band comes within 0.02 eV of that edge at X, where the gap counts as direct. Their density-of-states mass, that of one band with both spins which would hold as many carriers as all their valleys do, is 15.6 mₑ. At the edge's own wavevector, the next band of its spin lies 3.50 eV lower. Among the states within 0.1 eV of the edge, that vertical distance falls to about 3.13 eV. The other spin's edge lies about 1.40 eV lower.", "HSE06 puts a band edge in another valley, so the masses may differ from these.", "HSE06 puts the conduction bottom in the other spin, so the electrons' masses may differ from these.", "The gap of these bands, 0.51 eV, is well under HSE06's, 2.26, but HSE06 can overstate the gaps of such compounds, so either may be the nearer.", "The real crystal may be a metal, without these band edges.", "The remaining notes are on the crystal's structure and ground state.", "The magnetic order is undecided, since no other order was obtained on this structure.", "A distortion to a lower symmetry strains the crystal by up to 0.3% and shifts atoms by up to 0.01 Å, which is averaged out in the structure that is given.", "Without a U, the gap in r²SCAN of a compound with moments on an open d shell can be several times too narrow."]}, "run_times": {"this_property": ["r²SCAN single point with band energies (10 atoms, 6×6×6 k-mesh, bands at 40 k-points, spin-polarised): 22 s on 4 vCPUs (Intel Xeon).", "r²SCAN single point with band energies, 4 runs (10 atoms, 6×6×6 k-mesh, spin-polarised): from 9 s (bands at 84 k-points) to 20 s (bands at 320 k-points) on 16 vCPUs (Intel Xeon), summing to 57 s.", "BoltzTraP2, band interpolation and Boltzmann transport (10 atoms, 4 bands, 307 irreducible k-points): 4 s on 4 vCPUs (AMD EPYC).", "Together these used 17 vCPU-minutes."]}}